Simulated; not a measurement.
{"formula": "Y4Te5Se", "space_group": "C2/m", "property": "electric field gradients and quadrupole couplings", "method": {"name": "r²SCAN+rVV10", "program": "dft", "known_error": "In our tests on 74 crystals, 83 quadrupole couplings of various elements lay typically 10% from the measured ones, and within 25% four times in five, though small ones can be far off."}, "notes": ["The gradients are for atoms at rest. Vzz is the tensor's principal value of largest size. A site's number counts its element's sites in the structure's order.", "Spin–orbit coupling is left out, which can move the gradients at and beside Te. In our tests it moved some heavy elements' by next to nothing, and Bi's in Bi₂Se₃ by over half."], "caution": "Some of these results are doubtful; see the notes after them.", "structure": {"cell": {"a": 18.716, "b": 4.279, "c": 8.593, "beta": 104.28}, "sites": [["Y", "4i", 0.1702, 0, 0.5988], ["Y", "4i", 0.4963, 0, 0.2487], ["Te", "2a", 0, 0, 0], ["Te", "4i", 0.334, 0, 0.1595], ["Te", "4i", 0.3371, 0, 0.664], ["Se", "2c", 0, 0, 0.5]], "relaxed_in": "r²SCAN+rVV10", "starting_structure": "a calculated one from the Alexandria database"}, "values": {"sites": {"Y1": {"Vzz_1e21_V_per_m2": 7.57, "asymmetry": 0.08}, "Y2": {"Vzz_1e21_V_per_m2": -8.37, "asymmetry": 0.02}, "Te1": {"Vzz_1e21_V_per_m2": -19.1, "asymmetry": 0.13}, "Te2": {"Vzz_1e21_V_per_m2": 5.66, "asymmetry": 0.38}, "Te3": {"Vzz_1e21_V_per_m2": 5.7, "asymmetry": 0.36}, "Se": {"Vzz_1e21_V_per_m2": -3.1, "asymmetry": 0.36, "Vzz_axis": "towards a neighbouring Y"}}}, "ground_state": {"method": "r²SCAN+rVV10", "program": "dft", "energy_above_hull_meV_per_atom": 96, "magnetic_order": "none"}, "notes_on_the_results": {"notes": ["By Löwdin's projections, Se's p orbital along the axis of Vzz holds 1.62 electrons, and the two across it 1.59 each on average. These counts move charge from anions to cations, so they compare only between sites with like neighbours, and to about 0.03 electron. In our tests an imbalance of under 0.2 electron followed the gradient poorly.", "At Y1, Y2, Te1, Te2 and Te3, a coarser mesh of k-points may change the gradient by up to a quarter, or by 0.04 × 10²¹ V/m² where it is small.", "The remaining notes are on the crystal's structure and ground state.", "The ground state's bands, in r²SCAN+rVV10, touch or overlap only slightly, and that functional can close a real gap.", "Spin–orbit coupling takes the ground state's density of states at the Fermi level from 0.06 to 0.10 per eV per atom."]}, "run_times": {"this_property": ["r²SCAN+rVV10 single point with electric field gradients, 2 runs (10 atoms): 15 s (600 k-points) and 46 s (1,280 k-points) on 16 vCPUs (AMD EPYC).", "r²SCAN+rVV10 single point (10 atoms, 288 k-points): 21 s on 16 vCPUs (AMD EPYC).", "Together these used 22 vCPU-minutes."]}}